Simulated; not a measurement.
{"formula": "Mg2BiH", "space_group": "Pnma", "property": "relaxed structure and formation energy", "method": {"name": "r²SCAN", "program": "dft", "known_error": "On compounds other than oxides and halides in our tests, it missed measured formation enthalpies by 0.06 eV per atom and volumes by 1.6% on average. Its competing phases and elements may have used any of our builds. Put on one zero, their energies agreed within 0.13 meV per atom in nine of ten, but about one magnetic run in fifty ended in another state."}, "notes": ["A learned potential took the relaxation's first steps, and DFT finished it. No distortion of lower symmetry was looked for, except any that an order of spins or orbitals brings, so the crystal may be unstable against one.", "The values with spin–orbit coupling rest on a further run, with no atom moved. All the others leave it out. In our tests on four compounds of Pb, formation energies lay 0.12 eV per atom below measured enthalpies on average without the coupling, and 0.03 below with it.", "The hull is built from a list of measured and predicted phases of these elements, in the same method. Most of those were relaxed by a learned potential and then loosely by DFT, which in a few left the potential's cell as it was.", "Without spin–orbit coupling, which lowers free atoms of Tl, Pb, Bi and Po, the cohesive energy is too high.", "The formation energy leaves out zero-point energy, which matters with so much hydrogen.", "A label such as Mg1 counts that element's sites, in the structure's order.", "The formation energy is relative to hcp Mg, rhombohedral Bi and H₂ molecules.", "Our list of phases has no other structure of this formula, so none was compared.", "Without spin–orbit coupling, the gap in r²SCAN of a compound of Pb, Bi or Po can be far wider than the real one, as it is in PbTe and Bi₂Te₃.", "With spin–orbit coupling a gap in r²SCAN is usually too narrow, so it needn't be nearer the real one than the gap without."], "structure": {"cell": {"a": 8.346, "b": 5.829, "c": 6.607}, "sites": [["Mg", "4a", 0, 0, 0], ["Mg", "4c", 0.1067, 0.25, 0.4411], ["Bi", "4c", 0.3036, 0.25, 0.8284], ["H", "4c", 0.4894, 0.25, 0.3171]], "relaxed_in": "r²SCAN", "before_relaxation": {"source": "a calculated one from the Alexandria database", "space_group": "Pnma", "cell": {"a": 8.376, "b": 5.864, "c": 6.682}, "sites": [["Mg", "4a", 0, 0, 0], ["Mg", "4c", 0.1059, 0.25, 0.4385], ["Bi", "4c", 0.3016, 0.25, 0.8283], ["H", "4c", 0.4848, 0.25, 0.3159]]}}, "values": {"formation_energy_eV_per_atom": -0.273, "energy_above_hull_meV_per_atom": 30, "cohesive_energy_eV_per_atom": 2.28, "band_gap_eV": 0.93, "gap_is_direct": false, "least_direct_gap_eV": 0.99, "density_g_per_cm3": 5.34, "volume_Å3_per_atom": 20.09, "magnetic_order": "none", "formation_energy_with_spin_orbit_eV_per_atom": -0.252, "band_gap_with_spin_orbit_eV": 0.64, "least_direct_gap_with_spin_orbit_eV": 0.92, "dimensions_of_bonding": 3, "is_polar": false, "nearest_neighbours_Å": {"Mg–H": 1.9, "Mg–Bi": 2.95}, "neighbours": {"Mg1": "2 H at 1.90 Å (180° apart), 2 Mg at 2.91 Å and 4 Bi (2 at 3.09 and 2 at 3.14 Å)", "Mg2": "1 H at 1.97 Å and 4 Bi (1 at 2.95, 1 at 3.04 and 2 at 3.10 Å)", "Bi": "8 Mg at 2.95 to 3.14 Å", "H": "3 Mg (2 at 1.90 and 1 at 1.97 Å)"}, "lowest_mixture_of_other_formulas": [{"formula": "Mg3Bi2", "space_group": "Ia-3", "share_of_atoms": 0.625, "formation_energy_eV_per_atom": -0.324, "structure_is_from": "the Materials Project"}, {"formula": "MgH2", "space_group": "P4_2/mnm", "share_of_atoms": 0.375, "formation_energy_eV_per_atom": -0.265, "structure_is_from": "the Materials Project"}], "energy_above_that_mixture_meV_per_atom": 30}, "notes_on_the_results": {"notes": ["No moments survive from a start with parallel spins.", "The band gap is indirect, from a point near k = (0.13, 0, 0) to Γ. At their nearest, the two edges' k-points lie 0.10 Å⁻¹ apart. The least direct gap lies at a point near k = (0.1, 0, 0). Here k is in the reciprocal axes of the conventional cell."]}, "run_times": {"relaxation_and_ground_state": ["The learned potential PET-MAD, first guess at the structure, which DFT may not use (16 atoms): 12 s on 4 vCPUs (Intel Xeon).", "r²SCAN single point, 3 runs (16 atoms): from 10 s (24 k-points) to 20 s (36 k-points, spin-polarised) on 4 vCPUs (Intel Xeon), summing to 49 s.", "r²SCAN relaxation (16 atoms, 36 k-points, 5 steps): 17 s on 4 vCPUs (Intel Xeon).", "r²SCAN single point with band energies (16 atoms, 36 k-points, bands at 56 k-points): 9 s on 16 vCPUs (Intel Xeon).", "r²SCAN single point with band energies, 3 runs (16 atoms, 36 k-points): from 15 s (bands at 25 k-points) to 20 s (bands at 24 k-points) on 4 vCPUs (Intel Xeon), summing to 51 s.", "r²SCAN+SOC single point with band energies, 2 runs (16 atoms, 24 k-points): 15 s (with a search for the band edges over many further k-points) and 20 s (bands at 15 k-points) on 16 vCPUs (Intel Xeon).", "Together these used 20 vCPU-minutes."]}}